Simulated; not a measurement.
{"material": "Cu(001) on PdCoO₂(01−11) (delafossite structure)", "family": "metal films on ceramics with which they would react", "design": {"metal": "Cu(001)", "substrate": "PdCoO2(01-11)"}, "interface": "Cu(001) on PdCoO₂(01−11) (delafossite structure)", "metal_structure": "fcc", "model": "A clean film on a clean face, at 0 K. It is strained to a common cell with at least six of its atoms to a layer, and never to a smaller one or a multiple of that, even where the two lattices match, so it usually meets the face at many different sites. The work of adhesion is the work to part them, or twice the metal's surface energy if that is less. The contact angle follows from it by the Young–Dupré equation.", "method": "r²SCAN+rVV10 with PAW at 450 eV, in the DFT code. The learned potential PET-MAD searched for the face's reconstruction and the film's placing, and DFT relaxed the lowest that it found, with the ceramic's lower half held and the film's outer layers rigid. There is no dipole correction. Each material's crystal and surface energy, and an insulator's band edges, were calculated once beforehand, and aren't among this design's timed runs.", "check_against_measurements": {"summary": "This method failed its check. On 45 pairs that would react, changes in the work of adhesion were 1.3 J/m² from those of liquid drops, mostly read at second hand, where 0.45 was allowed and predicting none gives 0.94. Under half of the large changes had the right sign. The drops' works were divided by 0.78, for temperature. A real drop lies on the products of its reaction, while this film lies on the unreacted crystal. The angle was not scored, and the height and any barrier are unchecked.", "properties": {}}, "caution": "Some of these results are doubtful; see the notes after them.", "work_of_adhesion_J_per_m2": 2.26, "work_to_part_J_per_m2": 2.26, "work_to_part_before_sides_relax_J_per_m2": 2.79, "work_to_part_by_PET_MAD_J_per_m2": 1.82, "contact_angle_degrees": 83, "metal_surface_energy_J_per_m2": 2.02, "ceramic_surface_energy_mean_of_both_faces_J_per_m2": 2.19, "first_layer_above_highest_ceramic_atom_angstrom": 1.33, "first_layer_to_nearest_ceramic_atom": {"Cu–Co": {"least_angstrom": 2.49, "mean_angstrom": 3.15}, "Cu–O": {"least_angstrom": 1.85, "mean_angstrom": 2.41}, "Cu–Pd": {"least_angstrom": 2.4, "mean_angstrom": 2.91}}, "in_the_top_angstrom_of_a_cell_of_the_bare_face": "3 O, 1 Pd and 1 Co", "area_angstrom2": 100.7, "film_principal_strains": [0.0201, -0.0272], "angle_as_laid_between_film_shortest_in_plane_bond_and_face_shortest_repeat_degrees": 27.0, "k_mesh": [5, 2, 1], "crystals": ["PdCoO₂ is indexed in R-3m, with a = 2.814 Å, c = 17.721 Å, as DFT relaxed it. It started from the Materials Project's entry mp-18919, which PET-MAD relaxed first."], "structure_relaxed_by_PET_MAD": {"cell_angstrom": [[0.441, -5.61, 0.0], [17.722, 2.805, 0.0], [0.0, 0.0, 26.843]], "elements": ["Co", "Co", "O", "O", "Pd", "Pd", "O", "O", "Co", "Co", "O", "O", "Pd", "Pd", "O", "O", "Co", "Co", "O", "O", "Pd", "Pd", "O", "O", "Co", "Co", "O", "O", "Pd", "Pd", "O", "O", "Co", "Co", "O", "O", "Pd", "Pd", "O", "O", "Co", "Co", "O", "O", "Pd", "Pd", "O", "O", "Co", "Co", "O", "O", "Pd", "Pd", "O", "O", "Co", "Co", "O", "O", "Pd", "Pd", "O", "O", "Co", "Co", "O", "O", "Pd", "Pd", "O", "O", "Co", "Co", "O", "O", "Pd", "Pd", "O", "O", "Co", "Co", "O", "O", "Pd", "Pd", "O", "O", "Cu", "Cu", "Cu", "Cu", "Cu", "Cu", "Cu", "Cu", "Cu", "Cu", "Cu", "Cu", "Cu", "Cu", "Cu", "Cu", "Cu", "Cu", "Cu", "Cu", "Cu", "Cu", "Cu", "Cu", "Cu", "Cu", "Cu", "Cu", "Cu", "Cu", "Cu", "Cu", "Cu", "Cu", "Cu", "Cu", "Cu", "Cu", "Cu", "Cu", "Cu", "Cu", "Cu", "Cu", "Cu", "Cu", "Cu", "Cu", "Cu", "Cu", "Cu", "Cu", "Cu", "Cu", "Cu", "Cu", "Cu", "Cu", "Cu", "Cu", "Cu", "Cu", "Cu", "Cu"], "positions_angstrom": [[10.095, -3.438, 6.408], [9.874, -0.633, 6.408], [14.155, 1.113, 6.125], [14.376, -1.692, 6.125], [12.182, 0.959, 6.102], [12.403, -1.846, 6.102], [10.279, 0.81, 5.5], [10.499, -1.995, 5.5], [15.427, -3.02, 6.813], [15.206, -0.215, 6.813], [2.64, -4.026, 6.949], [2.419, -1.221, 6.949], [0.71, -4.178, 7.269], [0.489, -1.373, 7.269], [16.212, 1.275, 7.46], [16.433, -1.53, 7.46], [3.272, 0.257, 7.627], [3.492, -2.548, 7.627], [8.735, -3.546, 7.639], [8.515, -0.741, 7.639], [6.742, -3.703, 8.017], [6.521, -0.898, 8.017], [4.74, -3.861, 8.253], [4.52, -1.056, 8.253], [9.407, 0.741, 8.374], [9.628, -2.064, 8.374], [14.743, -3.074, 8.519], [14.523, -0.269, 8.519], [12.751, -3.23, 8.736], [12.531, -0.425, 8.736], [10.791, -3.384, 9.066], [10.571, -0.579, 9.066], [15.473, 1.217, 9.197], [15.693, -1.588, 9.197], [2.63, 0.207, 9.355], [2.851, -2.598, 9.355], [0.662, 0.052, 9.616], [0.883, -2.753, 9.616], [16.857, -2.908, 9.886], [16.636, -0.103, 9.886], [4.02, -3.917, 10.017], [3.799, -1.112, 10.017], [8.685, 0.683, 10.148], [8.906, -2.122, 10.148], [6.708, 0.53, 10.469], [6.929, -2.276, 10.466], [4.74, 0.375, 10.741], [4.959, -2.431, 10.74], [10.058, -3.439, 10.84], [9.836, -0.633, 10.842], [14.696, 1.15, 10.909], [14.914, -1.655, 10.91], [12.725, 0.998, 11.202], [12.942, -1.796, 11.202], [10.77, 0.85, 11.54], [10.985, -1.949, 11.545], [16.077, -2.977, 11.577], [15.855, -0.172, 11.577], [3.315, -3.975, 11.777], [3.099, -1.169, 11.778], [1.308, -4.135, 11.931], [1.096, -1.346, 11.924], [16.817, 1.31, 12.198], [17.024, -1.493, 12.224], [4.038, 0.315, 12.562], [4.251, -2.484, 12.554], [9.335, -3.491, 12.602], [9.113, -0.675, 12.605], [7.376, -3.643, 12.948], [7.156, -0.842, 12.928], [5.426, -3.794, 13.263], [5.217, -1.006, 13.257], [10.042, 0.809, 13.316], [10.251, -2.003, 13.314], [15.292, -3.055, 13.299], [15.075, -0.238, 13.307], [13.33, -3.164, 13.629], [13.128, -0.359, 13.712], [11.362, -3.319, 14.028], [11.12, -0.533, 14.106], [16.043, 1.244, 13.931], [16.244, -1.572, 13.949], [3.166, 0.216, 14.14], [3.378, -2.613, 14.139], [1.245, 0.057, 14.166], [1.453, -2.755, 14.242], [17.434, -2.902, 14.508], [17.198, -0.084, 14.489], [8.575, -7.77, 15.38], [10.028, -5.758, 15.75], [10.576, -3.259, 15.804], [12.323, -6.61, 15.944], [13.204, -4.269, 15.945], [14.16, -1.976, 15.853], [15.42, -5.291, 16.022], [16.429, -3.006, 16.138], [17.864, -6.284, 16.268], [18.949, -4.014, 16.246], [19.762, -1.6, 16.271], [21.547, -5.084, 15.954], [21.993, -2.638, 15.883], [23.462, -0.738, 15.277], [24.059, -3.817, 15.352], [7.916, -4.658, 15.488], [6.872, -2.735, 17.486], [8.315, -6.15, 17.546], [9.129, -3.838, 17.63], [10.597, -7.21, 17.689], [11.481, -4.864, 17.68], [12.472, -2.611, 17.698], [13.829, -5.919, 17.764], [14.783, -3.616, 17.766], [15.704, -1.331, 17.799], [17.131, -4.632, 17.841], [18.118, -2.361, 17.867], [19.579, -5.64, 17.879], [20.594, -3.388, 17.802], [21.572, -1.083, 17.77], [22.903, -4.382, 17.723], [23.836, -2.184, 17.502], [9.014, -7.716, 19.563], [9.956, -5.436, 19.563], [10.898, -3.157, 19.563], [12.281, -6.488, 19.563], [13.224, -4.209, 19.563], [14.166, -1.93, 19.563], [15.549, -5.261, 19.563], [16.491, -2.982, 19.563], [17.875, -6.313, 19.563], [18.817, -4.034, 19.563], [19.759, -1.755, 19.563], [21.143, -5.086, 19.563], [22.085, -2.807, 19.563], [23.027, -0.528, 19.563], [24.41, -3.859, 19.563], [7.63, -4.384, 19.563], [6.938, -2.719, 21.343], [8.322, -6.05, 21.343], [9.264, -3.771, 21.343], [10.647, -7.102, 21.343], [11.59, -4.823, 21.343], [12.532, -2.544, 21.343], [13.915, -5.875, 21.343], [14.857, -3.596, 21.343], [15.8, -1.316, 21.343], [17.183, -4.648, 21.343], [18.125, -2.368, 21.343], [19.509, -5.699, 21.343], [20.451, -3.42, 21.343], [21.393, -1.141, 21.343], [22.776, -4.472, 21.343], [23.719, -2.193, 21.343]]}, "structure_relaxed_by_DFT": {"cell_angstrom": [[0.441, -5.61, 0.0], [17.722, 2.805, 0.0], [0.0, 0.0, 26.843]], "elements": ["Co", "Co", "O", "O", "Pd", "Pd", "O", "O", "Co", "Co", "O", "O", "Pd", "Pd", "O", "O", "Co", "Co", "O", "O", "Pd", "Pd", "O", "O", "Co", "Co", "O", "O", "Pd", "Pd", "O", "O", "Co", "Co", "O", "O", "Pd", "Pd", "O", "O", "Co", "Co", "O", "O", "Pd", "Pd", "O", "O", "Co", "Co", "O", "O", "Pd", "Pd", "O", "O", "Co", "Co", "O", "O", "Pd", "Pd", "O", "O", "Co", "Co", "O", "O", "Pd", "Pd", "O", "O", "Co", "Co", "O", "O", "Pd", "Pd", "O", "O", "Co", "Co", "O", "O", "Pd", "Pd", "O", "O", "Cu", "Cu", "Cu", "Cu", "Cu", "Cu", "Cu", "Cu", "Cu", "Cu", "Cu", "Cu", "Cu", "Cu", "Cu", "Cu", "Cu", "Cu", "Cu", "Cu", "Cu", "Cu", "Cu", "Cu", "Cu", "Cu", "Cu", "Cu", "Cu", "Cu", "Cu", "Cu", "Cu", "Cu", "Cu", "Cu", "Cu", "Cu", "Cu", "Cu", "Cu", "Cu", "Cu", "Cu", "Cu", "Cu", "Cu", "Cu", "Cu", "Cu", "Cu", "Cu", "Cu", "Cu", "Cu", "Cu", "Cu", "Cu", "Cu", "Cu", "Cu", "Cu", "Cu", "Cu"], "positions_angstrom": [[10.095, -3.438, 6.408], [9.874, -0.633, 6.408], [14.155, 1.113, 6.125], [14.376, -1.692, 6.125], [12.182, 0.959, 6.102], [12.403, -1.846, 6.102], [10.279, 0.81, 5.5], [10.499, -1.995, 5.5], [15.427, -3.02, 6.813], [15.206, -0.215, 6.813], [2.64, -4.026, 6.949], [2.419, -1.221, 6.949], [0.71, -4.178, 7.269], [0.489, -1.373, 7.269], [16.212, 1.275, 7.46], [16.433, -1.53, 7.46], [3.272, 0.257, 7.627], [3.492, -2.548, 7.627], [8.735, -3.546, 7.639], [8.515, -0.741, 7.639], [6.742, -3.703, 8.017], [6.521, -0.898, 8.017], [4.74, -3.861, 8.253], [4.52, -1.056, 8.253], [9.407, 0.741, 8.374], [9.628, -2.064, 8.374], [14.743, -3.074, 8.519], [14.523, -0.269, 8.519], [12.751, -3.23, 8.736], [12.531, -0.425, 8.736], [10.791, -3.384, 9.066], [10.571, -0.579, 9.066], [15.473, 1.217, 9.197], [15.693, -1.588, 9.197], [2.63, 0.207, 9.355], [2.851, -2.598, 9.355], [0.662, 0.052, 9.616], [0.883, -2.753, 9.616], [16.857, -2.908, 9.886], [16.636, -0.103, 9.886], [4.02, -3.917, 10.017], [3.799, -1.112, 10.017], [8.685, 0.683, 10.148], [8.906, -2.122, 10.148], [6.716, 0.53, 10.444], [6.935, -2.277, 10.442], [4.752, 0.374, 10.722], [4.97, -2.431, 10.726], [10.06, -3.437, 10.836], [9.838, -0.631, 10.838], [14.686, 1.151, 10.903], [14.904, -1.653, 10.903], [12.716, 0.999, 11.189], [12.933, -1.795, 11.187], [10.769, 0.852, 11.53], [10.985, -1.947, 11.531], [16.072, -2.974, 11.563], [15.85, -0.17, 11.564], [3.316, -3.978, 11.773], [3.099, -1.175, 11.777], [1.309, -4.137, 11.916], [1.096, -1.352, 11.907], [16.815, 1.313, 12.175], [17.027, -1.491, 12.193], [4.046, 0.309, 12.546], [4.262, -2.488, 12.548], [9.326, -3.483, 12.588], [9.105, -0.671, 12.591], [7.366, -3.645, 12.907], [7.145, -0.844, 12.881], [5.425, -3.802, 13.255], [5.216, -1.01, 13.262], [10.012, 0.818, 13.312], [10.225, -1.996, 13.312], [15.291, -3.039, 13.266], [15.073, -0.23, 13.273], [13.323, -3.154, 13.576], [13.114, -0.351, 13.644], [11.363, -3.31, 13.991], [11.123, -0.52, 14.061], [16.028, 1.258, 13.902], [16.237, -1.555, 13.923], [3.172, 0.208, 14.119], [3.412, -2.652, 14.15], [1.244, 0.049, 14.102], [1.469, -2.762, 14.18], [17.432, -2.891, 14.47], [17.208, -0.062, 14.435], [8.642, -7.725, 15.377], [10.005, -5.692, 15.721], [10.573, -3.246, 15.755], [12.3, -6.609, 15.864], [13.2, -4.278, 15.867], [14.145, -1.977, 15.801], [15.436, -5.312, 15.951], [16.396, -3.018, 16.086], [17.844, -6.33, 16.189], [18.887, -4.032, 16.157], [19.773, -1.626, 16.19], [21.38, -5.024, 15.957], [22.024, -2.65, 15.837], [23.423, -0.68, 15.263], [24.132, -3.782, 15.343], [7.902, -4.556, 15.508], [6.91, -2.756, 17.428], [8.266, -6.141, 17.483], [9.175, -3.856, 17.59], [10.572, -7.195, 17.599], [11.508, -4.871, 17.606], [12.447, -2.609, 17.607], [13.826, -5.936, 17.672], [14.763, -3.636, 17.686], [15.695, -1.346, 17.721], [17.117, -4.653, 17.756], [18.11, -2.379, 17.783], [19.561, -5.657, 17.778], [20.565, -3.404, 17.717], [21.547, -1.084, 17.691], [22.926, -4.402, 17.602], [23.801, -2.173, 17.459], [9.002, -7.731, 19.461], [9.944, -5.452, 19.461], [10.887, -3.173, 19.461], [12.27, -6.504, 19.461], [13.212, -4.225, 19.461], [14.155, -1.946, 19.461], [15.538, -5.276, 19.461], [16.48, -2.997, 19.461], [17.864, -6.328, 19.461], [18.806, -4.049, 19.461], [19.748, -1.77, 19.461], [21.131, -5.101, 19.461], [22.074, -2.822, 19.461], [23.016, -0.543, 19.461], [24.399, -3.874, 19.461], [7.619, -4.4, 19.461], [6.927, -2.734, 21.242], [8.311, -6.065, 21.242], [9.253, -3.786, 21.242], [10.636, -7.117, 21.242], [11.578, -4.838, 21.242], [12.521, -2.559, 21.242], [13.904, -5.89, 21.242], [14.846, -3.611, 21.242], [15.788, -1.332, 21.242], [17.172, -4.663, 21.242], [18.114, -2.384, 21.242], [19.497, -5.715, 21.242], [20.44, -3.436, 21.242], [21.382, -1.157, 21.242], [22.765, -4.488, 21.242], [23.707, -2.208, 21.242]]}, "notes_on_the_results": {"known_limit": "There is no Hubbard U, and no spin unless the metal is a magnet, so the oxide's metal ions at the cut face may be poorly described. ", "warnings": ["By PET-MAD's energies of known phases, these two would react, by 0.07 eV an atom. This is their contact before any new phase has grown."]}, "run_times": ["search of a film's placings with PET-MAD (152 atoms): 130 s on 16 vCPUs (AMD EPYC).", "r²SCAN+rVV10 relaxation of a slab, 5 runs (64 to 152 atoms): 91 to 1,402 s each on 16 vCPUs (AMD EPYC, Intel Xeon)."]}